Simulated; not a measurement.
{"formula": "GaBO3", "space_group": "R-3c", "property": "relaxed structure and ground state", "method": {"name": "PBE", "program": "dft", "in_general": "The crystal is relaxed with density functional theory in a plane-wave PAW code, using PBE, a GGA functional, with spin. DFT starts from a learned potential's guess (PET-MAD or PET-OMat) where that lies near the starting structure, and from the starting structure too where the guess goes far. A few collinear magnetic orders are tried wherever a moment survives, and the relaxation keeps the starting symmetry unless such an order lowers it. All this is at 0 K, for perfectly ordered crystals, without zero-point energy, spin–orbit coupling, a Hubbard U or long-range dispersion forces."}, "values": {"volume_Å3_per_atom": 8.91, "density_g_per_cm3": 4.79, "formation_energy_eV_per_atom": -2.092, "band_gap_eV": 3.81, "least_direct_gap_eV": 3.81, "magnetic_order": "none"}, "structure": {"cell": {"a": 4.626, "c": 14.427}, "sites": [["Ga", "6b", 0, 0, 0], ["B", "6a", 0, 0, 0.25], ["O", "18e", 0.2994, 0, 0.25]], "relaxed_in": "PBE", "starting_structure": "a measured one from the Crystallography Open Database", "before_relaxation": {"space_group": "R-3c", "cell": {"a": 4.566, "c": 14.176}, "sites": [["Ga", "6b", 0, 0, 0], ["B", "6a", 0, 0, 0.25], ["O", "18e", 0.302, 0, 0.25]]}}, "measured": ["Measured at 100 K: a = 4.566 Å and c = 14.176 Å (Wang et al., Crystals, 2015; COD 1520321). The relaxed volume is 4.5% larger. In the measured cell, the relaxed fractional coordinates put every atom within 0.02 Å of its measured place."], "notes_on_the_results": {"notes": ["Relaxed GaBO₃: space group R-3c, 10 atoms in the primitive cell, 8.91 Å³ per atom, 4.79 g/cm³", "Neighbours: Ga has 6 O at 2.02 Å [GaO₆ octahedron]. B has 3 O at 1.39 Å. O has 1 B at 1.39 Å and 2 Ga at 2.02 Å. The shortest Ga–Ga distance is 3.59 Å.", "Formation energy: −2.092 eV per atom, from α-Ga (space group Cmce), α-rhombohedral B (space group R-3m) and O₂ molecules.", "Magnetism: no moments survive from a start with parallel spins.", "Band gap (PBE): 3.81 eV, direct, at Γ."]}, "run_times": {"this_calculation": ["PBE single point, 2 runs (10 atoms): 6 s (100 k-points, spin-polarised) and 10 s (448 k-points) on 4 vCPUs (Intel Xeon).", "PBE relaxation (10 atoms, 100 k-points, 7 steps): 8 s on 4 vCPUs (Intel Xeon).", "PBE single point with band energies, 2 runs (10 atoms, 100 k-points): 6 s (bands at 14 k-points) and 9 s (bands at 90 k-points) on 4 vCPUs (Intel Xeon).", "Together these used 2.6 vCPU-minutes."]}}